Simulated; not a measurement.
{"step": "Rh(CH3)(CO)2* + H* → Rh(CO)2* + CH4*", "face": "RhAl(110)", "about": "Part of a network of reactions for the thermal atomic layer deposition of RhAl on itself. The slab was cut from the crystal at rev-vdW-DF2's lattice (a = 2.990 Å), and is 6.4 Å thick, with its lowest 50% of atoms held and Al and Rh outermost. In rev-vdW-DF2 it had the lowest surface energy of 8 endings of 5 low-index faces that aren't polar, each in its smallest cell, at chemical potentials midway between those of the film's equilibria with its two neighbouring solids. In rev-vdW-DF2's tests of this slab with Cl, CO and an adatom, a finer k-mesh than the energies' moved an energy of adsorption by up to 0.04 eV (2.3%), a wider cell (where the site was the same) by 0.009 eV (0.5%), and more held layers by 0.06 eV (3.7%), where the percentages are of those energies' mean size.", "method": "Plane-wave PAW DFT in our DFT code. rev-vdW-DF2 made the structures and vibrations, from starts that learned potentials proposed, and r²SCAN+rVV10, optB88-vdW and RPBE are single points on those structures. optB88-vdW is close kin to rev-vdW-DF2, so their agreement shows little, and RPBE has no dispersion, so it binds large fragments too weakly. A star marks what is adsorbed. Each fragment is alone in its cell on a clean face, where a film that grows is crowded and rough. Energies are electronic, with no zero-point energy unless they say so. The slab is Al32Rh32, with its lowest 32 atoms held, in a cell of 1.01 nm² by 25 Å, with a dipole correction. Its k-mesh is 2×2 shifted for structures and 3×3 for energies, which are extrapolated from a Gaussian smearing of 0.2 eV. Each energy had a search for lower electronic states. rev-vdW-DF2's also tested for a magnet, and the other methods have spin only where it found one. Wavenumbers are with the slab held still, so by the reduced mass the stretch of a bond to one of its atoms is too low, by up to about half where that atom is much the lighter. Reactants and products are each at their lowest found, and apart, from runs that aren't among those timed here. Atoms count as bonded within 1.22 times the sum of their covalent radii plus 0.1 Å, and hollows of different stacking aren't told apart.", "search": "The learned potential PET-MAD began 18 scans and 40 guesses with the bonds half made, and refined the lowest, which it also tried at 24 other places. Another learned potential climbed from 32 copies of the lowest tops. DFT tried 3 of the lowest paths, and a lower one may exist. Moves between sites and conformers are taken to be faster than the step. One calculator jumped between all these structures, which is the likely cause of any warning on its trajectory's energy.", "known_errors": ["Against 15 barriers of small molecules on Ru, Rh, Ir and NiAl, derived from measurements (three are those of functionals that match molecular beams, one of them RPBE), the mean absolute error was 0.41 eV (46% of the mean size) in rev-vdW-DF2, 0.50 (55%) in r²SCAN+rVV10, 0.35 (39%) in optB88-vdW and 0.16 (18%) in RPBE. On average rev-vdW-DF2 put the 7 from the gas 0.56 eV (77%) too low, the 5 splittings on the surface 0.29 eV (31%) too low and the 3 recombinations 0.28 eV (22%) too high. In rev-vdW-DF2, 29 differences between them of over 0.2 eV (0.87 on average) were 58% off, and 86% had the right sign. So rev-vdW-DF2 missed our pass mark (0.2 eV and 25%, with differences under 50% off and 85% right in sign). RPBE met it. Trends between faces are barely tested. No measured case had a halogen, a precursor or a large ligand, or was on Mo or a silicide.", "In all 26 whole reactions that were checked against tabulated enthalpies (of metal halides, carbonyls and RuO₄), all four methods put the way from the gaseous precursor to the film too far uphill, by a mean 1.6 to 1.9 eV a molecule (47% to 57% of the mean size). Their spread doesn't show this error, and how it's shared among the steps is unknown.", "A random 162 steps were searched again on PET-MAD alone, about three times as hard and from another seed. In rev-vdW-DF2 its top was over 0.1 eV lower (about 14% of a typical barrier) in 24, and that much higher in 11. Only 10 of the lower ones were converged saddles that lead to the products, and those were at most 0.5 eV lower.", "As a test of the program alone, VASP made r²SCAN+rVV10 single points on the same structures for 1099 steps of smaller fragments without spin. Its barriers differed from our DFT code's by a mean 0.004 eV (0.6% of their mean size), and by at most 0.03."], "outcome": "The top is a saddle that was converged on DFT's forces, with a negative curvature along its mode. DFT relaxations from its two sides gave the structures before and after it. Those could stop at 0.05 eV/Å, so either may be a shelf and no true minimum.", "top_above_the_reactants_eV": {"rev-vdW-DF2": 0.83, "r²SCAN+rVV10": 0.87, "optB88-vdW": 0.81, "RPBE": 0.64, "range": "0.23 eV, 29% of their mean size (0.06 eV without RPBE)"}, "reaction_energy_eV": {"rev-vdW-DF2": -0.54, "r²SCAN+rVV10": -0.51, "optB88-vdW": -0.62, "RPBE": -0.88, "range": "0.37 eV, 58% of their mean size (0.11 eV without RPBE)", "signs": "agree"}, "rates": {"about": "By transition-state theory, at kT/h over the highest in free energy of the top and the two sides, with no tunnelling, diffusion or count of equivalent paths. Where two fragments meet, a constant is per site, and is to be multiplied by both coverages. The adsorbate's atoms vibrate harmonically on a rigid slab, with imaginary modes and those under 50 cm⁻¹ raised to that, which understates the entropy of what is loosely bound.", "°C": [200, 300, 400], "forward": {"rev-vdW-DF2_zero_point_change_to_the_top_eV": -0.03, "rev-vdW-DF2_prefactor_over_the_top_at_300_°C_per_s": "1.1e+13", "log10_rate_constant_per_s": {"rev-vdW-DF2": [4.5, 6.0, 7.1], "r²SCAN+rVV10": [4.0, 5.6, 6.8], "optB88-vdW": [4.6, 6.2, 7.2], "RPBE": [6.4, 7.6, 8.5], "range": [2.4, 2.0, 1.7], "range_without_RPBE": [0.6, 0.6, 0.4]}}, "backward": {"rev-vdW-DF2_zero_point_change_to_the_top_eV": -0.12, "rev-vdW-DF2_prefactor_over_the_top_at_300_°C_per_s": "3.7e+10", "log10_rate_constant_per_s": {"rev-vdW-DF2": [-2.7, -0.4, 1.2], "r²SCAN+rVV10": [-2.9, -0.6, 1.1], "optB88-vdW": [-3.4, -1.0, 0.7], "RPBE": [-4.4, -1.8, 0.0], "range": [1.7, 1.4, 1.2], "range_without_RPBE": [0.7, 0.6, 0.5]}}}, "in_rev-vdW-DF2": {"apart": {"Rh(CH3)(CO)2*": "Rh to 2 Al and 2 Rh; C to 1 Rh (×2)", "H*": "H to 1 Al and 2 Rh", "Rh(CO)2*": "Rh to 2 Al and 2 Rh; C to 1 Rh (×2)", "CH4*": "no bond to the slab"}, "along_the_path": {"before": {"eV_against_the_top_on_the_structures_mesh": -0.3, "parting_Rh1–C2_Å": 2.16, "forming_C2–H10_Å": 2.65, "bonded": "Rh to 2 Al and 2 Rh; C to 1 Rh; H to 1 Rh"}, "top": {"eV_against_the_top_on_the_structures_mesh": 0.0, "parting_Rh1–C2_Å": 2.21, "forming_C2–H10_Å": 1.59, "bonded": "Rh to 2 Al and 2 Rh; C to 1 Rh; H to 1 Rh"}, "after": {"eV_against_the_top_on_the_structures_mesh": -1.41, "parting_Rh1–C2_Å": 4.76, "forming_C2–H10_Å": 1.1, "bonded": "Rh to 2 Al and 2 Rh; C to 1 Rh (×2)"}}, "at_the_top": {"bonds_to_the_slab_Å": {"Rh1–Al(s)": [2.44, 2.66], "Rh1–Rh(s)": [2.83, 2.98], "C8–Rh(s)": [1.96], "H10–Rh(s)": [1.84]}, "own_bonds_Å": {"Rh1–C2": 2.21, "Rh1–C6": 1.92, "C6–O7": 1.15, "Rh1–C8": 2.15, "C8–O9": 1.18, "Rh1–H10": 1.78}, "bader_charge_e": -0.71, "bader_charges_e": {"Rh1": -0.24, "C2": -0.16, "C6": 0.98, "O7": -1.11, "C8": 0.82, "O9": -1.11}, "work_function_eV": {"clean": 5.05, "with_it": 4.88}, "d_band_centre_of_the_bonded_atoms_when_clean_eV": -1.61, "largest_move_of_a_slab_atom_Å": 0.18, "wavenumbers_cm-1": "610i 33 51 61 73 91 111 150 157 204 259 317 355 371 380 396 424 446 462 826 905 1139 1279 1415 1422 1830 2001 2944 3047 3094", "structure_Å": "Rh1 0.00 0.00 1.91; C2 1.69 -0.55 3.23; H3 1.60 -1.56 3.64; H4 2.73 -0.33 2.97; H5 1.33 0.21 3.94; C6 -1.17 -0.94 3.11; O7 -1.86 -1.59 3.76; C8 -1.41 1.62 1.93; O9 -1.68 2.23 2.90; H10 1.59 -0.77 1.65; Al(s) 1.08 1.41 -0.07; Al(s) -0.75 -1.18 -0.09; Rh(s) 1.88 -1.06 -0.14; Rh(s) -1.55 1.38 -0.01"}}, "run_times": ["a search for a fragment's poses with the learned potential PET-MAD (73 atoms): 861 s on 16 vCPUs (Intel Xeon).", "a search for a step's saddles with the learned potential PET-MAD (74 atoms): 1,777 s on 16 vCPUs (Intel Xeon).", "rev-vdW-DF2 search for a saddle and its ends in our DFT code, with the learned potential PET-MAD choosing the steps, 2 runs (74 atoms): 880 to 1,244 s each on 16 vCPUs (AMD EPYC, Intel Xeon).", "rev-vdW-DF2 relaxation of a slab in our DFT code (64 atoms): 21 s on 16 vCPUs (AMD EPYC).", "rev-vdW-DF2 single point on a slab in our DFT code, with a search for lower electronic states, 3 runs (64 to 74 atoms): 12 to 509 s each on 16 vCPUs (AMD EPYC).", "r²SCAN+rVV10 single point on a slab in our DFT code, with a search for lower electronic states, 2 runs (64 to 74 atoms): 72 to 108 s each on 16 vCPUs (AMD EPYC).", "optB88-vdW single point on a slab in our DFT code, with a search for lower electronic states, 2 runs (64 to 74 atoms): 21 to 38 s each on 16 vCPUs (AMD EPYC).", "RPBE single point on a slab in our DFT code, with a search for lower electronic states, 2 runs (64 to 74 atoms): 18 to 25 s each on 16 vCPUs (AMD EPYC).", "searches for saddles and their ends with a learned potential, and not DFT (74 atoms): 37 s on one shared H100.", "rev-vdW-DF2 force constants of an adsorbate by finite differences in our DFT code, 2 runs (74 atoms): 322 to 332 s each on 16 vCPUs (AMD EPYC)."]}